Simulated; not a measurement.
{"formula": "Zr4W2C3P3", "space_group": "C2/c", "property": "relaxed structure and formation energy", "method": {"name": "r²SCAN", "program": "our DFT code", "known_error": "On compounds other than oxides and halides in our tests, it missed measured formation enthalpies by 0.06 eV per atom and volumes by 1.6% on average. Its competing phases and elements may have used any of our builds. Put on one zero, their energies agreed within 0.13 meV per atom in nine of ten, but about one magnetic run in fifty ended in another state."}, "notes": ["A learned potential took the relaxation's first steps, and DFT finished it. No distortion of lower symmetry was looked for, except any that an order of spins or orbitals brings, so the crystal may be unstable against one.", "The values with spin–orbit coupling rest on a further run, with no atom moved. All the others leave it out. In our tests on six compounds, our DFT code and VASP differed by 0.01 eV per atom on average in the coupling's effect on the formation energy.", "The hull is built from a list of measured and predicted phases of these elements, in the same method. Most of those were relaxed by a learned potential and then loosely by DFT, which in a few left the potential's cell as it was.", "In our tests the cohesive energies of 22 transition metals missed by 0.4 eV per atom on average, and a compound carries its elements' errors in proportion.", "The states at the Fermi level are averaged over about 0.1 eV.", "A label such as Zr1 counts that element's sites, in the structure's order.", "The formation energy is relative to ω-Zr (lower in r²SCAN than its usual form), bcc W, graphite and black P (measured enthalpies usually start from red P or else from white P, which lies higher).", "Our list of phases has no other structure of this formula, so none was compared."], "structure": {"cell": {"a": 10.044, "b": 5.815, "c": 12.353, "beta": 105.53}, "sites": [["Zr", "8f", 0.1192, 0.0784, 0.107], ["Zr", "8f", 0.212, 0.0859, 0.3929], ["W", "8f", 0.0602, 0.4124, 0.9131], ["C", "4c", 0.25, 0.25, 0], ["C", "8f", 0.0816, 0.2549, 0.5001], ["P", "4e", 0, 0.8802, 0.25], ["P", "8f", 0.1508, 0.4332, 0.2509]], "relaxed_in": "r²SCAN", "before_relaxation": {"source": "a calculated one from the Open Quantum Materials Database", "space_group": "C2/c", "cell": {"a": 10.027, "b": 5.8, "c": 12.463, "beta": 105.36}, "sites": [["Zr", "8f", 0.1192, 0.0784, 0.1071], ["Zr", "8f", 0.2116, 0.086, 0.3928], ["W", "8f", 0.0601, 0.4123, 0.9126], ["C", "4c", 0.25, 0.25, 0], ["C", "8f", 0.0813, 0.2561, 0.5], ["P", "4e", 0, 0.8802, 0.25], ["P", "8f", 0.1508, 0.4337, 0.2506]]}}, "values": {"formation_energy_eV_per_atom": -0.91, "energy_above_hull_meV_per_atom": 95, "cohesive_energy_eV_per_atom": 6.88, "band_gap_eV": 0.0, "states_at_fermi_level_per_eV_per_atom": 0.27, "unenhanced_sommerfeld_coefficient_mJ_per_K2_per_mol_of_atoms": 0.64, "density_g_per_cm3": 8.23, "volume_Å3_per_atom": 14.48, "magnetic_order": "none", "formation_energy_with_spin_orbit_eV_per_atom": -0.9, "band_gap_with_spin_orbit_eV": 0.0, "states_at_fermi_level_with_spin_orbit_per_eV_per_atom": 0.28, "dimensions_of_bonding": 3, "is_polar": false, "nearest_neighbours_Å": {"W–C": 2.14, "Zr–C": 2.32, "W–P": 2.57}, "neighbours": {"Zr1 and Zr2": "3 C at 2.32 to 2.33 Å, 3 P at 2.64 to 2.69 Å, 4 W at 3.01 to 3.44 Å and 6 Zr at 3.18 to 3.40 Å [ZrC₃P₃ octahedron, angles 83 to 95°]", "W": "3 C (1 at 2.14, 1 at 2.19 and 1 at 2.20 Å), 3 P (1 at 2.57, 1 at 2.58 and 1 at 2.67 Å), 1 W at 2.91 Å and 8 Zr at 3.01 to 3.44 Å [WC₃P₃ octahedron, angles 70 to 101°]", "C1": "2 W at 2.14 Å and 4 Zr (2 at 2.32 and 2 at 2.33 Å)", "C2": "2 W at 2.19 and 2.20 Å and 4 Zr (2 at 2.32 and 2 at 2.33 Å)", "P1 and P2": "2 W at 2.57 to 2.67 Å and 4 Zr at 2.64 to 2.69 Å"}, "lowest_mixture_of_other_formulas": [{"formula": "ZrP", "space_group": "P6_3/mmc", "share_of_atoms": 0.5, "formation_energy_eV_per_atom": -1.557, "structure_is_from": "the Materials Project"}, {"formula": "WC", "space_group": "P-6m2", "share_of_atoms": 0.333, "formation_energy_eV_per_atom": -0.177, "structure_is_from": "the Materials Project"}, {"formula": "ZrC", "space_group": "Fm-3m", "share_of_atoms": 0.167, "formation_energy_eV_per_atom": -1.003, "structure_is_from": "the Materials Project"}], "energy_above_that_mixture_meV_per_atom": 95}, "notes_on_the_results": {"notes": ["Through its 3 C and 3 P, each Zr shares a face with 1 Zr, edges with 5 Zr and 4 W, and corners with 5 Zr (Zr–C/P–Zr 127 to 180°) and 4 W. Through its 3 C and 3 P, W shares a face with 1 W, edges with 8 Zr and 1 W, and corners with 8 Zr and 1 W (W–C–W 180°).", "No lower state came from starting with parallel or opposed spins."]}, "run_times": {"relaxation_and_ground_state": ["The learned potential PET-MAD, first guess at the structure, which DFT may not use (24 atoms): 16 s on 4 vCPUs (AMD EPYC).", "Our DFT code, r²SCAN single point (24 atoms, 30 k-points, spin-polarised): 29 s on 4 vCPUs (Intel Xeon).", "Our DFT code, r²SCAN single point, 11 runs: from 7 s (24 atoms, 100 k-points, light settings) to 50 s (48 atoms, 48 k-points, spin-polarised, light settings) on 16 vCPUs, summing to 4.1 min.", "Our DFT code, r²SCAN relaxation (24 atoms, 144 k-points, 6 steps): 33 s on 16 vCPUs (AMD EPYC).", "Our DFT code, r²SCAN single point with band energies (24 atoms, 144 k-points, bands at 183 k-points): 2.3 min on 16 vCPUs (Intel Xeon).", "Our DFT code, r²SCAN single point with density of states (24 atoms, 64 k-points, 512-point k-mesh for the density of states): 29 s on 16 vCPUs (Intel Xeon).", "Our DFT code, r²SCAN+SOC single point with density of states (24 atoms, 64 k-points, 512-point k-mesh for the density of states): 69 s on 16 vCPUs (Intel Xeon).", "Together these used 2.3 vCPU-hours."]}}